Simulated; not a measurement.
{"material": "Al(001) on LaInO₃(001) (orthorhombic perovskite structure)", "family": "metal films on ceramics with which they would react", "design": {"metal": "Al(001)", "substrate": "LaInO3(001)"}, "interface": "Al(001) on LaInO₃(001) (orthorhombic perovskite structure)", "metal_structure": "fcc", "model": "A clean film on a clean face, at 0 K. It is strained to a common cell with at least six of its atoms to a layer, and never to a smaller one or a multiple of that, even where the two lattices match, so it usually meets the face at many different sites. The work of adhesion is the work to part them, or twice the metal's surface energy if that is less. The contact angle follows from it by the Young–Dupré equation.", "method": "r²SCAN+rVV10 with PAW at 450 eV, in the DFT code. The learned potential PET-MAD searched for the face's reconstruction and the film's placing, and DFT relaxed the lowest that it found, with the ceramic's lower half held and the film's outer layers rigid. There is no dipole correction. Each material's crystal and surface energy, and an insulator's band edges, were calculated once beforehand, and aren't among this design's timed runs.", "check_against_measurements": {"summary": "This method failed its check. On 45 pairs that would react, changes in the work of adhesion were 1.3 J/m² from those of liquid drops, mostly read at second hand, where 0.45 was allowed and predicting none gives 0.94. Under half of the large changes had the right sign. The drops' works were divided by 0.78, for temperature. A real drop lies on the products of its reaction, while this film lies on the unreacted crystal. The angle was not scored, and the height and any barrier are unchecked.", "properties": {}}, "warnings": ["A barrier below about 1 eV may be no barrier at all, since r²SCAN's Fermi level stops near its own conduction edge, which lies up to 0.8 eV below HSE06's."], "caution": "Some of these results are doubtful; see the notes after them.", "work_of_adhesion_J_per_m2": 1.82, "work_to_part_J_per_m2": 1.82, "work_to_part_before_sides_relax_J_per_m2": 3.17, "work_to_part_by_PET_MAD_J_per_m2": 1.61, "given_back_as_sides_relax_J_per_m2": {"film": 0.26, "ceramic": 1.09}, "contact_angle_degrees": 59, "metal_surface_energy_J_per_m2": 1.2, "ceramic_surface_energy_mean_of_both_faces_J_per_m2": 1.44, "first_layer_above_highest_ceramic_atom_angstrom": 1.17, "first_layer_to_nearest_ceramic_atom": {"Al–O": {"least_angstrom": 1.78, "mean_angstrom": 2.43, "film_atoms": 12, "film_atoms_near_the_least": 7, "near_means_within_angstrom": 0.35}, "Al–La": {"least_angstrom": 3.31, "mean_angstrom": 3.55, "film_atoms": 12, "film_atoms_near_the_least": 8, "near_means_within_angstrom": 0.35}, "Al–In": {"least_angstrom": 2.82, "mean_angstrom": 3.21, "film_atoms": 12, "film_atoms_near_the_least": 6, "near_means_within_angstrom": 0.35}}, "in_the_top_angstrom_of_a_cell_of_the_bare_face": "3 O, 2 La and 2 In", "area_angstrom2": 97.5, "film_principal_strains": [0.0301, -0.0083], "angle_as_laid_between_film_shortest_in_plane_bond_and_face_shortest_repeat_degrees": 46.1, "k_mesh": [3, 2, 1], "electron_barrier_with_HSE06_edges_eV": 0.83, "ceramic_HSE06_gap_on_its_mesh_eV": 4.39, "barrier_range_over_the_middle_atoms_eV": 0.59, "barrier_definition": "The bulk's HSE06 conduction edge, lined up on the electrostatic potential at the slab's middle atoms, less the slab's r²SCAN+rVV10 Fermi level. The range is the span of those atoms' line-ups. That span is between single sites of a thin, relaxed slab, and isn't the mean's error. In 173 test designs the innermost atoms alone moved the mean by at most about 0.25 eV.", "bulk_HSE06_and_r2SCAN_edges_seconds_on_16_CPUs": 162, "crystals": ["LaInO₃ is indexed in Pnma, with a = 5.934 Å, b = 8.219 Å, c = 5.718 Å, as DFT relaxed it. It started from the Crystallography Open Database's entry 2013696, which PET-MAD relaxed first."], "structure_relaxed_by_PET_MAD": {"cell_angstrom": [[0.0, 8.219, 0.0], [-11.869, 0.0, 0.0], [0.0, 0.0, 29.35]], "elements": ["O", "O", "O", "O", "O", "O", "La", "La", "In", "In", "In", "In", "La", "La", "O", "O", "O", "O", "O", "O", "O", "O", "O", "O", "O", "O", "La", "La", "In", "In", "In", "In", "La", "La", "O", "O", "O", "O", "O", "O", "O", "O", "O", "O", "O", "O", "La", "La", "In", "In", "In", "In", "La", "La", "O", "O", "O", "O", "O", "O", "O", "O", "O", "O", "O", "O", "La", "La", "In", "In", "In", "In", "La", "La", "O", "O", "O", "O", "O", "O", "Al", "Al", "Al", "Al", "Al", "Al", "Al", "Al", "Al", "Al", "Al", "Al", "Al", "Al", "Al", "Al", "Al", "Al", "Al", "Al", "Al", "Al", "Al", "Al", "Al", "Al", "Al", "Al", "Al", "Al", "Al", "Al", "Al", "Al", "Al", "Al", "Al", "Al", "Al", "Al", "Al", "Al", "Al", "Al", "Al", "Al", "Al", "Al"], "positions_angstrom": [[-2.152, 4.197, 5.5], [-8.086, 4.197, 5.5], [-2.152, 8.13, 5.5], [-8.086, 8.13, 5.5], [-11.554, 2.054, 5.646], [-5.62, 2.054, 5.646], [-3.191, 6.163, 6.271], [-9.125, 6.163, 6.271], [-6.187, 0.082, 6.353], [-0.253, 0.082, 6.353], [-6.187, 4.025, 6.353], [-0.253, 4.025, 6.353], [-3.24, 2.054, 6.011], [-9.175, 2.054, 6.011], [-5.663, 6.164, 6.522], [-11.597, 6.164, 6.522], [-4.272, 3.704, 7.445], [-10.206, 3.704, 7.445], [-4.272, 0.404, 7.445], [-10.206, 0.404, 7.445], [-1.091, 3.756, 8.256], [-7.026, 3.756, 8.256], [-1.092, 0.353, 8.255], [-7.026, 0.353, 8.255], [-2.704, 6.164, 8.518], [-8.638, 6.164, 8.518], [-5.642, 2.054, 9.151], [-11.576, 2.054, 9.151], [-2.988, 0.009, 9.166], [-8.923, 0.009, 9.166], [-2.988, 4.099, 9.167], [-8.922, 4.099, 9.167], [-0.289, 6.164, 9.259], [-6.223, 6.164, 9.259], [-3.253, 2.054, 9.793], [-9.187, 2.054, 9.793], [-4.758, 4.597, 10.318], [-10.692, 4.597, 10.318], [-4.758, 7.732, 10.318], [-10.692, 7.732, 10.318], [-1.829, 4.585, 10.962], [-7.738, 4.611, 10.938], [-1.8, 7.71, 10.928], [-7.744, 7.754, 10.954], [-0.31, 2.064, 11.496], [-6.198, 2.051, 11.507], [-3.296, 6.175, 11.9], [-9.238, 6.187, 11.895], [-5.959, -0.007, 12.062], [-0.028, 0.006, 12.039], [-5.968, 4.102, 12.054], [-0.034, 4.117, 12.051], [-2.728, 2.081, 12.207], [-8.637, 2.043, 12.169], [-5.705, 6.153, 12.654], [-11.633, 6.164, 12.652], [-4.284, 3.631, 13.438], [-10.164, 3.585, 13.284], [-4.219, 0.502, 13.268], [-10.094, 0.493, 13.218], [-1.269, 3.629, 13.817], [-7.185, 3.618, 13.809], [-1.272, 0.494, 13.762], [-7.149, 0.42, 13.866], [-2.685, 6.158, 14.158], [-8.656, 6.158, 14.16], [-5.728, 2.023, 14.826], [0.269, 2.034, 14.738], [-3.013, -0.134, 14.992], [-8.927, -0.103, 15.081], [-2.937, 4.167, 15.109], [-8.98, 4.196, 15.026], [-0.349, 6.201, 14.885], [-6.32, 6.064, 14.868], [-3.349, 1.957, 15.565], [-9.262, 2.039, 15.598], [-5.964, 4.216, 16.52], [-10.917, 4.642, 16.048], [-4.917, 7.529, 16.021], [-11.031, 8.017, 15.797], [-8.414, 7.1, 17.761], [-9.097, 10.399, 17.402], [-11.042, 8.383, 17.559], [-13.66, 7.686, 17.62], [-10.513, 13.043, 17.786], [-12.443, 10.844, 17.986], [-14.919, 10.06, 17.345], [-16.417, 7.387, 17.774], [-14.46, 13.292, 17.783], [-16.83, 11.774, 17.872], [-6.648, 9.377, 18.042], [-7.558, 12.643, 17.459], [-6.535, 7.181, 19.773], [-6.635, 11.322, 19.921], [-8.634, 9.111, 19.854], [-10.543, 6.968, 19.757], [-8.515, 13.33, 19.873], [-10.483, 11.182, 19.835], [-12.517, 9.048, 19.906], [-14.511, 7.11, 19.995], [-12.505, 13.217, 19.74], [-14.485, 11.259, 19.852], [-16.434, 9.289, 19.816], [-16.487, 13.417, 19.859], [-8.568, 7.131, 21.856], [-8.568, 11.241, 21.856], [-10.546, 9.186, 21.856], [-12.524, 7.131, 21.856], [-10.546, 13.296, 21.856], [-12.524, 11.241, 21.856], [-14.502, 9.186, 21.856], [-16.481, 7.131, 21.856], [-14.502, 13.296, 21.856], [-16.481, 11.241, 21.856], [-6.59, 9.186, 21.856], [-6.59, 13.296, 21.856], [-6.59, 7.131, 23.85], [-6.59, 11.241, 23.85], [-8.568, 9.186, 23.85], [-10.546, 7.131, 23.85], [-8.568, 13.296, 23.85], [-10.546, 11.241, 23.85], [-12.524, 9.186, 23.85], [-14.502, 7.131, 23.85], [-12.524, 13.296, 23.85], [-14.502, 11.241, 23.85], [-16.48, 9.186, 23.85], [-16.48, 13.296, 23.85]]}, "structure_relaxed_by_DFT": {"cell_angstrom": [[0.0, 8.219, 0.0], [-11.869, 0.0, 0.0], [0.0, 0.0, 29.35]], "elements": ["O", "O", "O", "O", "O", "O", "La", "La", "In", "In", "In", "In", "La", "La", "O", "O", "O", "O", "O", "O", "O", "O", "O", "O", "O", "O", "La", "La", "In", "In", "In", "In", "La", "La", "O", "O", "O", "O", "O", "O", "O", "O", "O", "O", "O", "O", "La", "La", "In", "In", "In", "In", "La", "La", "O", "O", "O", "O", "O", "O", "O", "O", "O", "O", "O", "O", "La", "La", "In", "In", "In", "In", "La", "La", "O", "O", "O", "O", "O", "O", "Al", "Al", "Al", "Al", "Al", "Al", "Al", "Al", "Al", "Al", "Al", "Al", "Al", "Al", "Al", "Al", "Al", "Al", "Al", "Al", "Al", "Al", "Al", "Al", "Al", "Al", "Al", "Al", "Al", "Al", "Al", "Al", "Al", "Al", "Al", "Al", "Al", "Al", "Al", "Al", "Al", "Al", "Al", "Al", "Al", "Al", "Al", "Al"], "positions_angstrom": [[-2.152, 4.197, 5.5], [-8.086, 4.197, 5.5], [-2.152, 8.13, 5.5], [-8.086, 8.13, 5.5], [-11.554, 2.054, 5.646], [-5.62, 2.054, 5.646], [-3.191, 6.163, 6.271], [-9.125, 6.163, 6.271], [-6.187, 0.082, 6.353], [-0.253, 0.082, 6.353], [-6.187, 4.025, 6.353], [-0.253, 4.025, 6.353], [-3.24, 2.054, 6.011], [-9.175, 2.054, 6.011], [-5.663, 6.164, 6.522], [-11.597, 6.164, 6.522], [-4.272, 3.704, 7.445], [-10.206, 3.704, 7.445], [-4.272, 0.404, 7.445], [-10.206, 0.404, 7.445], [-1.091, 3.756, 8.256], [-7.026, 3.756, 8.256], [-1.092, 0.353, 8.255], [-7.026, 0.353, 8.255], [-2.704, 6.164, 8.518], [-8.638, 6.164, 8.518], [-5.642, 2.054, 9.151], [-11.576, 2.054, 9.151], [-2.988, 0.009, 9.166], [-8.923, 0.009, 9.166], [-2.988, 4.099, 9.167], [-8.922, 4.099, 9.167], [-0.289, 6.164, 9.259], [-6.223, 6.164, 9.259], [-3.253, 2.054, 9.793], [-9.187, 2.054, 9.793], [-4.758, 4.597, 10.318], [-10.692, 4.597, 10.318], [-4.758, 7.732, 10.318], [-10.692, 7.732, 10.318], [-1.831, 4.586, 10.949], [-7.739, 4.616, 10.923], [-1.796, 7.704, 10.907], [-7.744, 7.746, 10.938], [-0.307, 2.07, 11.469], [-6.212, 2.052, 11.483], [-3.291, 6.176, 11.901], [-9.237, 6.182, 11.895], [-5.968, -0.002, 12.051], [-0.035, 0.014, 12.03], [-5.973, 4.102, 12.043], [-0.043, 4.116, 12.045], [-2.736, 2.078, 12.215], [-8.655, 2.048, 12.184], [-5.702, 6.157, 12.637], [-11.635, 6.17, 12.624], [-4.274, 3.648, 13.386], [-10.167, 3.614, 13.267], [-4.226, 0.487, 13.244], [-10.114, 0.488, 13.212], [-1.279, 3.632, 13.803], [-7.208, 3.62, 13.769], [-1.292, 0.515, 13.722], [-7.17, 0.432, 13.84], [-2.65, 6.162, 14.129], [-8.684, 6.169, 14.148], [-5.728, 2.031, 14.788], [0.267, 2.044, 14.713], [-3.01, -0.144, 14.983], [-8.94, -0.105, 15.09], [-2.948, 4.181, 15.085], [-8.969, 4.214, 15.026], [-0.301, 6.202, 14.859], [-6.315, 6.098, 14.843], [-3.352, 1.956, 15.516], [-9.252, 2.052, 15.554], [-5.923, 4.271, 16.487], [-10.892, 4.65, 16.061], [-4.909, 7.523, 16.013], [-11.055, 8.047, 15.835], [-8.407, 7.096, 17.731], [-8.998, 10.421, 17.335], [-10.992, 8.482, 17.565], [-13.619, 7.677, 17.591], [-10.443, 13.043, 17.773], [-12.453, 10.897, 17.916], [-14.914, 10.026, 17.284], [-16.383, 7.382, 17.748], [-14.414, 13.26, 17.736], [-16.785, 11.78, 17.81], [-6.566, 9.41, 17.963], [-7.491, 12.656, 17.456], [-6.534, 7.184, 19.701], [-6.62, 11.333, 19.843], [-8.614, 9.095, 19.758], [-10.528, 6.941, 19.665], [-8.524, 13.308, 19.821], [-10.498, 11.131, 19.749], [-12.544, 9.046, 19.809], [-14.516, 7.09, 19.923], [-12.491, 13.205, 19.696], [-14.492, 11.268, 19.762], [-16.43, 9.292, 19.761], [-16.485, 13.446, 19.772], [-8.572, 7.125, 21.846], [-8.572, 11.234, 21.846], [-10.55, 9.18, 21.846], [-12.528, 7.125, 21.846], [-10.55, 13.289, 21.846], [-12.528, 11.234, 21.846], [-14.506, 9.18, 21.846], [-16.484, 7.125, 21.846], [-14.506, 13.289, 21.846], [-16.484, 11.234, 21.846], [-6.594, 9.18, 21.846], [-6.594, 13.289, 21.846], [-6.594, 7.125, 23.84], [-6.594, 11.234, 23.84], [-8.572, 9.18, 23.84], [-10.55, 7.125, 23.84], [-8.572, 13.289, 23.84], [-10.55, 11.234, 23.84], [-12.528, 9.18, 23.84], [-14.506, 7.125, 23.84], [-12.528, 13.289, 23.84], [-14.506, 11.234, 23.84], [-16.484, 9.18, 23.84], [-16.484, 13.289, 23.84]]}, "notes_on_the_results": {"warnings": ["The first layer's atoms have moved sideways against one another by 0.7 Å in rms, so that layer has turned or rearranged under the rest of the film, and the results are for that structure. In PET-MAD this placing takes 1.61 J/m² to part, against a median of 1.51 for all 16.", "The ceramic's top, from which the height is taken, is at its highest O, and 0.74 Å above the bare face's. Of the atoms in its outer 1 Å, 3 of 6 O have risen by 0.26 to 0.74 Å, 3 of 4 In have risen by 0.13 to 0.19 Å and 4 of 4 La have sunk by 0.13 to 0.52 Å. The rest have kept their heights within 0.1 Å.", "By PET-MAD's energies of known phases, these two would react, by 0.69 eV an atom. This is their contact before any new phase has grown."]}, "run_times": ["search of a film's placings with PET-MAD (128 atoms): 126 s on 16 vCPUs (AMD EPYC).", "r²SCAN+rVV10 relaxation of a slab, 5 runs (48 to 128 atoms): 65 to 1,229 s each on 16 vCPUs (Intel Xeon).", "r²SCAN+rVV10 levels of a slab (128 atoms): 36 s on 16 vCPUs (AMD EPYC)."]}